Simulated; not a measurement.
{"formula": "Rb2Li2SiO4", "space_group": "P-1", "property": "point defect", "of": {"defect": "Ce on Li's site", "site": ["Li", "2i", 0.1971, 0.593, 0.4197]}, "method": {"name": "r²SCAN supercell at one k-point, searched from several starting structures in PBEsol, corrected for its size, and set against HSE06's band edges", "program": "VASP 6.6.1, with our DFT code for the band edges and the permittivity, our DFT code for the search for higher spins, and pydefect 0.10.1 for the correction", "known_error": "Levels of a 4f shell weren't checked against measurement, but in r²SCAN Eu's lay 1.1 and 2.9 eV nearer the valence band, in two crystals, than an empirical model of spectra puts them; formation energies were 0.5 eV off for Schottky and Frenkel pairs, nearly all in halides, and a like calculation of neutral oxygen vacancies was 0.8 eV off."}, "notes": ["Charges from +3 to −1 were calculated, in a supercell of 72 atoms whose images lie 10.3 Å apart. There, at one mean-value k-point, away from Γ, VASP relaxed 24 defect structures with PBEsol, and then, with r²SCAN, the best at each charge that the defect held. A relaxation stops, often at its first step in the second functional, once it is predicted to gain under 4 meV more in the first or 8 meV in the second, and that gain is counted. One that runs out of steps may have up to 50 meV left. The size correction (after Kumagai and Oba) uses a static permittivity of 7.0 to 9.9 by axis.", "The remaining notes are on the crystal's structure and ground state.", "The gap in r²SCAN is typically 20 to 30% too narrow, by our tests."], "structure": {"cell": {"a": 5.458, "b": 5.634, "c": 8.672, "alpha": 83.65, "beta": 74.92, "gamma": 85.94}, "sites": [["Rb", "2i", 0.025, 0.1521, 0.2651], ["Rb", "2i", 0.2911, 0.7256, 0.0205], ["Li", "2i", 0.1971, 0.593, 0.4197], ["Li", "2i", 0.4287, 0.1857, 0.4387], ["Si", "2i", 0.3535, 0.3137, 0.72], ["O", "2i", 0.1398, 0.3581, 0.6128], ["O", "2i", 0.2298, 0.2057, 0.9023], ["O", "2i", 0.4196, 0.8663, 0.3807], ["O", "2i", 0.4994, 0.5598, 0.7191]], "relaxed_in": "r²SCAN", "starting_structure": "a calculated one from the Materials Project"}, "values": {"host_band_gap_eV": 5.73, "stable_charges": [3, 2, 1, 0], "transition_levels": [{"charges": "+3/+2", "above_valence_band_eV": 0.66, "below_conduction_band_eV": 5.07}, {"charges": "+2/+1", "above_valence_band_eV": 4.06, "below_conduction_band_eV": 1.67}, {"charges": "+1/0", "above_valence_band_eV": 5.03, "below_conduction_band_eV": 0.7}], "formation_energy_with_fermi_level_at_valence_band_top_eV": {"+3": -4.23, "+2": -3.57, "+1": 0.49, "0": 5.52, "-1": 11.38}, "formation_energy_with_fermi_level_in_mid_gap_eV": 2.16, "growth_for_these_energies": {"favours_the_defect": "most", "chemical_potentials_from_elements_at_0_K_eV": {"Ce": -1.98, "Li": -0.73}, "in_equilibrium_with": ["elemental Rb", "solid RbLi₇Si₂O₈ from the Materials Project", "solid Ce₇O₁₂ from the Materials Project", "solid Rb₃CeSi₂O₇ (structure by analogy)"]}, "unpaired_electrons": {"+3": 0, "+2": 1, "+1": 2, "0": null}, "capture_of_a_carrier": {"charge_before": 1, "captures": "hole", "zero_phonon_line_eV": 4.06, "relaxation_energy_eV": null, "mean_phonon_energy_meV": null, "huang_rhys_factor": null, "classical_barrier_to_nonradiative_capture_eV": null, "emission_peak_if_radiative_eV": null, "emission_width_at_300_K_eV": null}}, "ground_state": {"method": "r²SCAN", "program": "our DFT code", "energy_above_hull_meV_per_atom": 0, "magnetic_order": "none"}, "notes_on_the_results": {"notes": ["Aligned by the mean electrostatic potential, HSE06's valence-band top lies 0.81 eV below r²SCAN's, and its conduction-band bottom 0.14 eV above r²SCAN's, whose gap is 4.78 eV with the supercell's settings. Unless it is said below, a deep level stays put while those edges move, so its depth changes by that edge's shift.", "No negative state was found to be stable in the gap (though the crossing (0/−1) lies only 0.13 eV inside the conduction band).", "At a charge of +3, it has 5 O at 2.12 to 2.30 Å, where Li had 4 O at 1.93 to 1.99 Å, and lies 0.7 Å off the site, and one Rb atom has moved 0.7 Å away from the defect's site. At a charge of +2, with one unpaired electron and 96% of the atoms' spin on one Ce, it has 5 O at 2.22 to 2.45 Å, where Li had 4 O at 1.93 to 1.99 Å, and lies 0.8 Å off the site, and one Rb atom has moved 0.8 Å away from the defect's site. At a charge of +1, with two unpaired electrons and 82% of the atoms' spin on one Ce, it has 5 O at 2.23 to 2.58 Å, where Li had 4 O at 1.93 to 1.99 Å, and lies 0.4 Å off the site. At a charge of 0, with three unpaired electrons and 72% of the atoms' spin on one Ce, it has 4 O at 2.25 to 2.46 Å, where Li had 4 O at 1.93 to 1.99 Å, and one O atom has moved 0.9 Å off its site.", "Where a closed shell's last filled and first empty orbitals lay close in energy and were at least partly localised, our DFT code relaxed it in r²SCAN both without spin and as a triplet. For the charge of +3, where they lay 0.39 eV apart, the triplet puts a hole into the valence band, and so isn't counted as a state of the defect; its total energy is 1.16 eV higher than the closed shell's. No state with opposed spins and no net moment was sought.", "At a charge of +1 the defect can capture a hole from the valence-band top, which frees 4.06 eV. The energy that the atoms then give to phonons is too sensitive to the small forces that were left on the initial structure, so it isn't given, and nor is what follows from it. Any error in HSE06's gap passes into these energies. Transitions within Ce's own d or f shells weren't calculated. The hole is taken from its band's edge, though by this method it first traps itself in this crystal, by 0.89 eV, which would lower the zero-phonon line by as much.", "It didn't settle on every site, so a lower one may have been missed. Where Ce has a partly filled d or f shell, its levels are less sure, since r²SCAN misplaces such a shell. The spin isn't settled, since with one unpaired electron the charge of 0 lies only about 0.03 eV higher than with three. Spin–orbit coupling is left out, though it is strong in the f shell of Ce.", "O₂ is taken as no richer than at 1000 K and 1 bar, and all else is at 0 K. With the Fermi level less than 1.78 eV above the valence-band top its energy is below zero, so it would form until it had pushed the Fermi level back.", "The size correction reaches 3.3 eV, so the energy at a charge of +3 and +2 is less sure. The level (+3/+2) lies inside r²SCAN's own valence band, and would leave the gap if it moved with that edge to HSE06's. By this method, the last hole at a charge of +3 is bound hardly more deeply, if at all, than one that traps itself in the perfect crystal, which gains 0.89 eV with its self-interaction avoided. So it may belong or pass to the host, and that charge may not be stable. Each charge's spin was chosen at a k-point that splits degenerate levels, and in PBEsol unless another came close there or a triplet was run as above, so a higher one may be the true one. Only the nearest neighbours are listed, so longer bonds may be left out. HSE06 often makes so wide a gap too narrow, by a few tenths of an eV or, in the widest, by over 2 eV, so levels may lie further from one edge or both than is given, and one just inside the true gap may be missed. The edges' error also passes into the formation energies of charged states, and of those with a shallow or localised carrier."]}, "run_times": {"this_property": ["Our DFT code, r²SCAN single point (18 atoms, 36 k-points): 9 s on 4 vCPUs (Intel Xeon).", "Our DFT code, HSE06 single point with band energies (18 atoms, 24 k-points, bands at 1 k-point): 49 s on 16 vCPUs (AMD EPYC).", "Our DFT code, r²SCAN single point with band energies (18 atoms, 84 k-points, bands at 4 k-points): 8 s on 16 vCPUs (Intel Xeon).", "Our DFT code, r²SCAN DFPT Γ-point phonons, permittivity and Born charges with their ground state (18 atoms, 36 k-points, further k-points of its own for the field's response): 1.7 min on 4 vCPUs (Intel Xeon 6975P-C).", "pydefect, finite-size charge corrections, 26 runs: 2 to 3 s each on 4 vCPUs (AMD EPYC), summing to 68 s.", "Our DFT code, r²SCAN relaxation of a supercell's atoms, to compare its spins, 2 runs (72 atoms, 1 k-point): 53 s (3 steps) and 5.5 min (spin-polarised, 7 steps) on 4 vCPUs (Intel Xeon).", "Its runs, timed or not, include those on the perfect crystal, and any on an element, but not those behind its hull of competing phases."]}}